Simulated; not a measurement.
{"material": "amorphous SiO₂/largely crystalline HfO₂ with an oxide layer of 75% Mo and 25% P", "family": "dipole layers between amorphous silica and largely crystalline hafnia", "design": {"dopant": "Mo", "codopant": "P", "share": 25}, "added_cations_1e14_per_cm2": {"Mo": 5.44, "P": 1.81}, "method": "Learned potentials made this structure. NEP89 quenched the two films, and PET-MAD relaxed them, and then, with every mass set to 25 u, melted the middle of the stack at 5000 K, held it at 3200 K for 4.5 ps, cooled it to 1400 K in 9 ps and then to 100 K, and relaxed it. r²SCAN at 500 eV (PAW, Γ point, dipole correction) then relaxed it for up to 12 steps, towards 0.12 eV/Å. Atoms tagged 0 stayed where the potentials put them, and those tagged 2 moved as one body. The undoped stacks' and crystalline oxides' values were calculated beforehand in the DFT code, with the same PAW files. A threshold shift is the vacuum step of a blank, which is the same stack with a layer of HfO₂, less this stack's. In trials with P alone, no chain of bonds joined the silica to the hafnia in 3 of 16 cells. The shift of such a cell is that of two separate faces with the oxide between them, and not of a bonded gate stack.", "check_against_measurements": "This method missed its check: for six elements, differences between mean shifts were 0.32 V off, where 0.25 was allowed and predicting no change gives 0.44. That supports a large change's direction, and not its size. The other quantities are unchecked. No measured shift was compared for Mo. No measured shift was compared for P.", "limits": "There is no silicon channel, gate metal or fixed charge, and the layer was put at the interface by hand. The potentials have no explicit long-range electrostatics. PET-MAD's energies favour large dipoles more than r²SCAN's do, so it probably exaggerates differences between layers. The slab's free faces can set its gap. The melt's height is fixed by an assumed volume for each oxide, which the added thickness mostly repeats.", "note": "This is one small glass. Its step scatters from glass to glass by 0.6 to 1.2 V, depending on the layer, so only the mean of many is a prediction. A state's shares are as the DFT code divides it among the atoms, and another division would give other shares.", "zero_of_the_shifts": "The blank only adds HfO₂ to HfO₂, which should shift nothing, yet its vacuum step lies 0.26 ± 0.05 V from that of the stack with no layer, for an unknown cause. So the zero of these shifts is unsure by about that much, and those from the blank were mostly more negative than the measured ones. This layer's mean shift is negative from the blank and positive from the stack with no layer, so the calculation doesn't show which way it moves a threshold.", "r2SCAN": {"vacuum_step_hafnia_less_silica_eV": -1.388, "slab_gap_eV": 1.99, "highest_filled_state_shares": {"Si": 0.0, "O": 0.93, "Hf": 0.0, "Mo": 0.01, "P": 0.04}, "lowest_empty_state_shares": {"Si": 0.0, "O": 0.36, "Hf": 0.04, "Mo": 0.6, "P": 0.01}, "threshold_shift_V": -0.391, "largest_force_left_eV_per_angstrom": 1.102, "dopants": {"Mo": {"effective_coordination_number": 4.23, "oxygen_bond_angstrom": 1.802, "share_of_its_oxygens_on_Si": 0.08, "share_of_its_oxygens_on_Hf": 0.52}, "P": {"effective_coordination_number": 3.81, "oxygen_bond_angstrom": 1.537, "share_of_its_oxygens_on_Si": 0.12, "share_of_its_oxygens_on_Hf": 0.25}}, "Si_O_Si_bridges": 45, "oxygens_on_one_Si": 6, "O_O_bonds": 0}, "structure_from_the_learned_potentials": {"cell_angstrom": [10.5, 10.5, 31.0], "elements": "Si O O Si O O O O O O O O O O Si O O O O Si O Si O Si O O O Si O O Si O Si Si O O O O O Si O O Si Si Si Si Si O O O O O O Si Si O O O Si Si Si Si O O O O O O Si Si O O O O O Hf O O Hf Hf O O O Hf Hf O Hf O Hf O O Hf O O O O O O O O O O Hf Hf O Hf O Hf Hf Hf O O Hf O O O O O O O O Hf O O O O O O Hf O O Hf O Hf Hf O Hf O Hf Hf Hf O O O O O O O O O O O Mo P Mo Mo O O O O Mo O O O O O Mo P O O O O Mo O O", "tags": "0110000011001011011111110101001001100110111010111110011011000011000001101222211212122212221112222212212111211111211122111211212112221111222121221111111111111111111111111111111", "positions_angstrom": [[5.218, 5.362, 8.125], [2.096, 5.93, 10.004], [8.109, 3.771, 9.123], [4.324, 3.213, 6.236], [1.137, 1.319, 6.052], [6.629, 0.207, 6.255], [0.399, 10.289, 8.206], [4.559, 6.758, 7.566], [3.248, 3.267, 10.058], [3.765, 3.198, 14.204], [2.836, 3.386, 5.595], [2.194, 7.564, 6.782], [1.122, 8.478, 9.959], [7.838, 1.337, 8.372], [2.166, 2.27, 9.392], [8.054, 6.333, 9.69], [4.456, 1.588, 6.365], [9.19, 9.258, 10.102], [7.598, 4.986, 11.892], [0.213, 0.216, 13.615], [5.19, 5.144, 9.721], [4.04, 10.174, 9.42], [4.821, 9.717, 10.763], [8.015, 3.383, 12.131], [0.028, 6.51, 5.634], [9.375, 0.772, 14.321], [10.154, 7.907, 7.787], [1.936, 7.381, 10.802], [5.563, 3.87, 5.36], [4.366, 4.037, 7.659], [0.58, 2.674, 11.89], [4.326, 9.26, 6.414], [7.028, 4.199, 6.062], [8.977, 5.103, 9.168], [0.915, 6.7, 11.917], [3.38, 8.829, 8.778], [7.637, 2.713, 6.27], [7.795, 10.122, 12.403], [5.257, 0.72, 13.443], [1.472, 2.885, 6.331], [5.173, 3.524, 11.809], [6.04, 7.24, 11.116], [7.51, 6.521, 11.219], [0.607, 7.782, 6.464], [1.003, 5.29, 11.077], [0.201, 0.11, 6.585], [8.924, 9.147, 11.755], [1.446, 4.051, 12.011], [0.985, 1.441, 12.85], [6.066, 4.296, 15.338], [10.318, 9.545, 12.54], [1.792, 2.91, 7.922], [9.182, 0.542, 6.274], [4.794, 3.633, 10.255], [7.345, 2.413, 9.465], [9.522, 5.233, 7.683], [5.74, 2.6, 9.424], [2.882, 0.803, 9.466], [10.381, 8.952, 9.02], [7.81, 1.194, 6.77], [5.103, 0.162, 6.807], [3.623, 8.076, 7.353], [10.175, 4.922, 10.236], [7.702, 2.221, 11.019], [5.194, 0.178, 8.414], [0.514, 9.245, 5.75], [6.644, 5.122, 7.357], [0.252, 3.848, 5.858], [9.777, 5.136, 6.096], [4.872, 8.279, 11.547], [0.831, 2.207, 10.333], [8.309, 4.967, 5.374], [0.112, 4.738, 21.76], [5.43, 8.52, 23.815], [5.432, 5.801, 23.631], [1.934, 7.055, 25.212], [1.933, 5.802, 23.631], [5.428, 7.475, 19.964], [8.876, 6.229, 21.555], [5.428, 1.8, 25.204], [4.526, 2.853, 17.315], [3.679, 0.507, 25.569], [3.681, 9.897, 21.988], [7.18, 9.637, 24.101], [0.181, 4.392, 24.118], [1.928, 3.275, 23.822], [3.749, 8.648, 20.4], [7.177, 2.947, 25.638], [8.927, 1.8, 25.206], [8.93, 3.278, 23.825], [8.249, 0.034, 19.723], [3.722, 3.361, 20.381], [3.695, 1.939, 21.863], [7.18, 8.201, 25.634], [1.924, 0.551, 23.617], [8.934, 5.806, 23.637], [8.927, 0.553, 23.618], [1.932, 8.522, 23.814], [10.24, 9.303, 18.833], [0.178, 2.946, 25.64], [5.429, 0.549, 23.616], [0.301, 1.964, 21.87], [3.68, 4.39, 24.111], [1.964, 0.805, 21.493], [10.382, 6.577, 19.163], [5.437, 6.088, 21.531], [3.682, 8.203, 25.633], [1.97, 5.937, 21.503], [6.981, 3.518, 20.235], [0.427, 3.248, 20.175], [5.391, 2.226, 19.971], [9.028, 8.079, 20.606], [5.431, 7.053, 25.213], [2.054, 4.628, 19.988], [3.679, 7.179, 21.791], [3.644, 4.638, 22.013], [7.177, 0.505, 25.573], [3.684, 5.758, 25.586], [7.11, 7.276, 21.833], [0.172, 9.84, 21.747], [2.132, 2.128, 19.934], [3.681, 9.638, 24.097], [5.275, 4.739, 20.058], [7.124, 2.026, 21.755], [7.181, 5.758, 25.591], [3.246, 8.634, 14.735], [8.931, 8.524, 23.823], [10.312, 1.164, 19.511], [8.922, 1.134, 21.474], [5.431, 3.274, 23.819], [0.188, 5.759, 25.594], [1.927, 1.8, 25.205], [7.439, 8.144, 18.306], [5.444, 0.854, 21.525], [7.054, 8.775, 20.362], [0.339, 7.238, 21.814], [0.182, 9.64, 24.099], [0.176, 0.505, 25.574], [8.933, 7.057, 25.219], [7.453, 0.825, 14.011], [7.18, 4.392, 24.116], [1.996, 7.454, 19.981], [3.678, 2.947, 25.634], [0.185, 8.203, 25.633], [8.911, 2.985, 20.396], [4.585, 5.652, 13.447], [5.17, 8.578, 13.104], [8.676, 5.928, 16.904], [7.183, 10.008, 21.979], [7.209, 4.744, 21.956], [1.99, 9.793, 20.1], [7.858, 5.611, 19.672], [6.093, 3.096, 16.709], [2.435, 9.647, 15.624], [7.315, 6.411, 18.083], [0.464, 8.51, 20.368], [1.235, 10.142, 14.743], [9.602, 3.178, 12.334], [7.21, 2.826, 13.436], [3.577, 0.282, 15.543], [4.857, 9.833, 14.415], [3.352, 7.773, 11.417], [5.343, 9.96, 20.045], [7.159, 3.55, 18.102], [0.018, 3.913, 18.201], [8.468, 7.582, 11.993], [10.387, 5.608, 17.69], [9.456, 0.202, 18.667], [2.064, 9.236, 16.976], [5.82, 6.02, 17.43], [9.087, 0.481, 17.292], [6.418, 9.705, 15.188], [5.089, 4.057, 13.632], [6.697, 1.66, 15.871], [1.09, 6.038, 16.605]]}, "structure_after_r2SCAN": {"cell_angstrom": [10.5, 10.5, 31.0], "elements": "Si O O Si O O O O O O O O O O Si O O O O Si O Si O Si O O O Si O O Si O Si Si O O O O O Si O O Si Si Si Si Si O O O O O O Si Si O O O Si Si Si Si O O O O O O Si Si O O O O O Hf O O Hf Hf O O O Hf Hf O Hf O Hf O O Hf O O O O O O O O O O Hf Hf O Hf O Hf Hf Hf O O Hf O O O O O O O O Hf O O O O O O Hf O O Hf O Hf Hf O Hf O Hf Hf Hf O O O O O O O O O O O Mo P Mo Mo O O O O Mo O O O O O Mo P O O O O Mo O O", "tags": "0110000011001011011111110101001001100110111010111110011011000011000001101222211212122212221112222212212111211111211122111211212112221111222121221111111111111111111111111111111", "positions_angstrom": [[5.218, 5.362, 8.125], [2.086, 5.947, 9.971], [8.093, 3.785, 9.126], [4.324, 3.213, 6.236], [1.137, 1.319, 6.052], [6.629, 0.207, 6.255], [0.399, 10.289, 8.206], [4.559, 6.758, 7.566], [3.247, 3.267, 10.062], [3.964, 3.288, 14.344], [2.836, 3.386, 5.595], [2.194, 7.564, 6.782], [1.121, 8.492, 9.967], [7.838, 1.337, 8.372], [2.167, 2.276, 9.386], [8.078, 6.349, 9.684], [4.456, 1.588, 6.365], [9.175, 9.266, 10.084], [7.598, 5.01, 11.887], [0.185, 0.261, 13.566], [5.193, 5.142, 9.719], [4.032, 10.181, 9.41], [4.802, 9.728, 10.761], [8.039, 3.415, 12.108], [0.028, 6.51, 5.634], [9.339, 0.832, 14.237], [10.154, 7.907, 7.787], [1.949, 7.388, 10.786], [5.563, 3.87, 5.36], [4.366, 4.037, 7.659], [0.583, 2.703, 11.872], [4.326, 9.26, 6.414], [7.028, 4.199, 6.062], [8.979, 5.105, 9.164], [0.934, 6.707, 11.905], [3.38, 8.829, 8.778], [7.637, 2.713, 6.27], [7.763, 10.156, 12.374], [5.197, 0.788, 13.382], [1.472, 2.885, 6.331], [5.152, 3.563, 11.823], [6.045, 7.247, 11.059], [7.516, 6.546, 11.2], [0.607, 7.782, 6.464], [1.01, 5.307, 11.056], [0.201, 0.11, 6.585], [8.896, 9.176, 11.73], [1.457, 4.072, 11.996], [0.992, 1.468, 12.824], [6.313, 4.448, 15.274], [10.286, 9.584, 12.507], [1.792, 2.91, 7.922], [9.182, 0.542, 6.274], [4.792, 3.636, 10.259], [7.351, 2.414, 9.465], [9.522, 5.233, 7.683], [5.746, 2.593, 9.453], [2.872, 0.806, 9.455], [10.381, 8.952, 9.02], [7.81, 1.194, 6.77], [5.103, 0.162, 6.807], [3.623, 8.076, 7.353], [10.175, 4.921, 10.234], [7.74, 2.233, 11.016], [5.194, 0.178, 8.414], [0.514, 9.245, 5.75], [6.644, 5.122, 7.357], [0.252, 3.848, 5.858], [9.777, 5.136, 6.096], [4.885, 8.281, 11.523], [0.825, 2.229, 10.32], [8.309, 4.967, 5.374], [0.878, 5.026, 21.409], [6.192, 8.814, 23.466], [6.193, 6.095, 23.281], [2.695, 7.349, 24.863], [2.694, 6.096, 23.281], [6.178, 7.752, 19.651], [9.644, 6.515, 21.218], [6.19, 2.094, 24.854], [4.899, 3.43, 17.585], [4.44, 0.801, 25.219], [4.438, 10.192, 21.647], [7.941, 9.932, 23.751], [0.942, 4.687, 23.769], [2.689, 3.569, 23.472], [4.516, 8.914, 20.095], [7.939, 3.241, 25.289], [9.689, 2.094, 24.857], [9.692, 3.572, 23.476], [8.979, 0.338, 19.418], [4.5, 3.623, 19.882], [4.467, 2.224, 21.428], [7.941, 8.496, 25.285], [2.685, 0.845, 23.268], [9.696, 6.1, 23.287], [9.689, 0.847, 23.268], [2.694, 8.816, 23.465], [10.951, 9.637, 18.526], [0.94, 3.24, 25.29], [6.19, 0.843, 23.267], [1.076, 2.242, 21.513], [4.442, 4.684, 23.761], [2.728, 1.091, 21.129], [11.253, 6.997, 18.637], [6.187, 6.356, 21.19], [4.443, 8.497, 25.284], [2.756, 6.201, 21.145], [7.771, 3.779, 19.942], [1.186, 3.529, 19.817], [6.23, 2.466, 19.624], [9.798, 8.325, 20.243], [6.193, 7.348, 24.864], [2.813, 4.906, 19.621], [4.442, 7.467, 21.495], [4.416, 4.918, 21.631], [7.939, 0.799, 25.224], [4.445, 6.052, 25.236], [7.877, 7.54, 21.483], [0.916, 10.123, 21.377], [2.868, 2.389, 19.556], [4.443, 9.932, 23.747], [6.089, 5.009, 19.73], [7.895, 2.304, 21.465], [7.943, 6.053, 25.241], [3.186, 8.706, 14.307], [9.693, 8.818, 23.473], [11.041, 1.489, 19.113], [9.694, 1.407, 21.155], [6.192, 3.568, 23.47], [0.95, 6.053, 25.244], [2.689, 2.094, 24.856], [8.262, 8.397, 17.973], [6.214, 1.131, 21.174], [7.822, 9.035, 20.02], [1.114, 7.513, 21.427], [0.944, 9.934, 23.749], [0.937, 0.799, 25.224], [9.695, 7.351, 24.87], [7.432, 0.871, 13.969], [7.942, 4.686, 23.766], [2.806, 7.714, 19.641], [4.44, 3.242, 25.285], [0.947, 8.497, 25.283], [9.679, 3.258, 20.08], [4.718, 5.711, 13.452], [5.286, 8.606, 13.054], [9.556, 6.218, 16.431], [7.947, 10.27, 21.638], [7.981, 5.032, 21.615], [2.741, 10.066, 19.736], [8.736, 5.843, 19.284], [6.398, 3.35, 16.695], [2.403, 9.506, 15.413], [8.252, 6.672, 17.696], [1.236, 8.772, 19.974], [1.186, 10.175, 14.7], [9.615, 3.215, 12.347], [7.188, 2.872, 13.397], [3.563, 0.122, 15.576], [4.857, 9.88, 14.321], [3.373, 7.748, 11.409], [6.107, 10.228, 19.711], [7.784, 3.753, 17.745], [0.729, 4.245, 17.896], [8.455, 7.611, 11.99], [11.261, 5.893, 17.255], [10.153, 0.508, 18.34], [2.063, 8.818, 16.664], [6.714, 6.285, 17.142], [9.719, 0.752, 16.975], [6.419, 9.806, 15.138], [5.232, 4.121, 13.63], [6.714, 1.828, 15.88], [2.064, 5.998, 16.187]]}, "run_times": ["melt and quench of 2 cells with the learned potential PET-MAD, 64 runs (175 atoms): 2,249 to 5,786 s each on 4 vCPUs (AMD EPYC, Intel Xeon).", "r²SCAN relaxation, 127 runs (175 atoms): 171 to 1,363 s each on 16 vCPUs (AMD EPYC, Intel Xeon).", "HSE06 single point, 3 runs (175 atoms): 626 to 751 s each on 16 vCPUs (AMD EPYC).", "r²SCAN relaxation (175 atoms): 1,046 s on 16 vCPUs (Intel Xeon)."]}